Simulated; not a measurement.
{"formula": "Ba2Zn3Ge", "space_group": "Fmmm", "property": "plasma frequency and Fermi velocity", "method": {"name": "r²SCAN", "program": "The DFT code and BoltzTraP2 26.3.1", "known_error": "In our tests on 28 metals, its plasma frequencies missed the measured ones by 13% in the median and were mostly too high, most of all in the magnets Fe and FeSn, at 1.7 and 2.6 times the measured."}, "notes": ["BoltzTraP2 interpolated the bands from 724 irreducible k-points. The sums over the Fermi surface are at 300 K, without spin–orbit coupling. The plasma frequency is Drude's, unscreened. All electrons are taken to have one mean free path λ, which isn't calculated. Correlations that make electrons heavier are left out."], "structure": {"cell": {"a": 9.073, "b": 9.547, "c": 15.536}, "sites": [["Ba", "8f", 0.25, 0.25, 0.25], ["Ba", "8h", 0, 0.2315, 0], ["Zn", "8i", 0, 0, 0.1716], ["Zn", "16n", 0.2403, 0, 0.416], ["Ge", "8i", 0, 0, 0.3349]], "relaxed_in": "r²SCAN", "starting_structure": "a calculated one from the Alexandria database"}, "values": {"plasma_frequency_eV": 2.31, "rms_fermi_velocity_1e5_m_per_s": 3.79, "resistivity_times_mean_free_path_1e-16_ohm_m2": 43.3, "lowest_plasma_frequency_eV": 1.84, "highest_plasma_frequency_eV": 2.53, "resistivity_times_mean_free_path_along_best_axis_1e-16_ohm_m2": 38.2, "resistivity_times_mean_free_path_along_worst_axis_1e-16_ohm_m2": 54.6}, "ground_state": {"method": "r²SCAN", "program": "dft", "energy_above_hull_meV_per_atom": 58, "magnetic_order": "none"}, "notes_on_the_results": {"notes": ["The plasma frequency is 2.53 eV along a, 2.48 along c and 1.84 along b, with a root mean square of 2.31. On their own k-mesh, these sums have 0.40 states per eV and atom at the Fermi level.", "The resistivity times λ is 38.2 × 10⁻¹⁶ Ω m² along a, 40.5 along c and 54.6 along b, with a harmonic mean of 43.3."]}, "run_times": {"this_property": ["r²SCAN single point with band energies, 7 runs (12 atoms, 147 k-points): from 10 s (bands at 45 k-points) to 38 s (bands at 724 k-points) on 16 vCPUs (AMD EPYC), summing to 3.2 min.", "BoltzTraP2, band interpolation and Boltzmann transport, 4 runs (12 atoms, 7 bands): from 2 s (45 irreducible k-points) to 6 s (724 irreducible k-points) on 4 vCPUs (AMD EPYC), summing to 13 s.", "Together these used 53 vCPU-minutes."]}}